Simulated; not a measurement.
{"formula": "RbUO3", "space_group": "Pm-3m", "property": "lattice thermal conductivity", "of": {"temperature_K": 300}, "method": {"name": "the phonons' Boltzmann equation with three-phonon, four-phonon and isotope scattering but none by spins, and wave-like tunnelling between branches, on forces from r²SCAN+U", "program": "The DFT code, phono3py 4.13 and FourPhonon 1.3, with our own scripts for the force constants", "known_error": "In our test of r²SCAN near 300 K on 44 crystals that are bonded in three dimensions, it lay typically 13% above single crystals' measured values and 50% above polycrystals', and one in ten was off by a factor of 2. None of those was a metal or a magnet, or held hydrogen."}, "notes": ["The conductivity is a mean over directions, for the perfect lattice as it is at 0 K, whether or not that survives to this temperature.", "The force constants were fitted to the forces in 46 randomly displaced supercells, with Born charges found by perturbation theory with PBEsol+U, on the crystal as relaxed in that, with a U of 4 eV on uranium.", "The forces are those of the antiferromagnetic state that was calculated, at 0 K. Heat that the spins carry is left out, and so is their scattering of phonons. That scattering would lower the lattice's part, above all where the spins are disordered. In our test at 300 K, MnF₂, MnO and MnTe, and NiO and Fe₂O₃ with a U, came out at 0.7 to 1.4 times their measured conductivities, but Cr₂O₃ at 3.4 times.", "The strongest bonds set the cubic forces' share, which says little of a loosely held atom.", "The carriers' medians are weighted by the heat that each mode carries, and that of the free path needn't be the product of the other two. These medians follow whichever modes still carry the heat, so more scattering can raise them.", "Branches are counted from the lowest at each wavevector.", "The phonons' mesh has 2,197 wavevectors, and a listed mode's share of the heat is that of all its equivalent wavevectors together. The modes nearest Γ also stand for the longer waves that the mesh misses, so their shares, and those of the lowest frequencies, depend on the mesh.", "Tunnelling between branches is in the conductivity, and is left out of the shares of the heat and of the medians.", "The heat capacity and the diffusivity too are the vibrations' alone.", "Wavevectors q are in the reciprocal axes of the conventional cell.", "The vibrations are calculated without spin–orbit coupling, which can shift them with such heavy atoms.", "The remaining notes are on the crystal's structure and ground state.", "The ground state's moments on uranium are the spins alone, without the orbital moments that spin–orbit coupling brings. The real moments on uranium, and their order, may be quite different, or they may vanish.", "In our tests on UO₂, CeO₂ and CeF₃, the gap in r²SCAN+U was about 1 to 3 eV too narrow (against the measured gaps in Chen and Kaltsoyannis, J. Phys. Chem. C 126, 11426, 2022; Lukens et al., Chemical Science, 2023; and Itoh et al., Journal of Luminescence, 2009).", "With spin–orbit coupling a gap in r²SCAN+U is usually too narrow, so it needn't be nearer the real one than the gap without.", "r²SCAN+U can choose the wrong magnetic order, or give one to a crystal that really has none."], "values": {"conductivity_W_per_m_K": 8.6, "isotopically_pure_conductivity_W_per_m_K": 8.7, "conductivity_in_100_nm_grains_W_per_m_K": 6.9, "frequency_below_which_heat_is_carried_in_100_nm_grains_cm-1": {"50%": 120, "90%": 317}, "percent_of_heat_by_the_lowest_three_branches_in_100_nm_grains": 41, "lattice_thermal_diffusivity_mm2_per_s": 3.9, "isochoric_heat_capacity_MJ_per_m3_K": 2.22, "heat_carriers": {"median_free_path_nm": 15, "median_speed_km_per_s": 2.7, "median_lifetime_ps": 5.6, "percent_of_heat_capacity_that_carries_half_the_heat": 5.7}, "frequency_below_which_heat_is_carried_cm-1": {"50%": 101, "90%": 301}, "percent_of_heat_by_frequency_cm-1": {"0 to 50": 22, "50 to 100": 28, "100 to 150": 23, "150 to 200": 7, "200 to 250": 6, "250 to 300": 5, "300 to 350": 5, "350 to 400": 4, "over 400": 2}, "percent_of_heat_by_branch": {"1": 24, "2": 18, "3": 9, "4": 12, "5": 8, "6": 5, "7 to 15": 24}, "modes_that_carry_the_most_heat": [{"branch": 2, "at": "q = (1/13, 0, 0)", "equivalent_wavevectors": 6, "frequency_cm-1": 16, "speed_km_per_s": 2.7, "lifetime_ps": 130, "percent_of_heat": 2.9}, {"branch": 1, "at": "q = (1/13, 0, 0)", "equivalent_wavevectors": 6, "frequency_cm-1": 16, "speed_km_per_s": 2.7, "lifetime_ps": 130, "percent_of_heat": 2.9}, {"branch": 1, "at": "q = (1/13, 1/13, 0)", "equivalent_wavevectors": 12, "frequency_cm-1": 23, "speed_km_per_s": 2.7, "lifetime_ps": 74, "percent_of_heat": 2.7}, {"branch": 1, "at": "q = (2/13, 1/13, 0)", "equivalent_wavevectors": 24, "frequency_cm-1": 35, "speed_km_per_s": 2.6, "lifetime_ps": 32, "percent_of_heat": 1.7}, {"branch": 3, "at": "q = (1/13, 1/13, 0)", "equivalent_wavevectors": 12, "frequency_cm-1": 46, "speed_km_per_s": 5.3, "lifetime_ps": 10, "percent_of_heat": 1.5}, {"branch": 2, "at": "q = (1/13, 1/13, 0)", "equivalent_wavevectors": 12, "frequency_cm-1": 31, "speed_km_per_s": 3.5, "lifetime_ps": 24, "percent_of_heat": 1.5}, {"branch": 1, "at": "q = (3/13, 2/13, 1/13)", "equivalent_wavevectors": 48, "frequency_cm-1": 62, "speed_km_per_s": 2.9, "lifetime_ps": 12, "percent_of_heat": 1.4}, {"branch": 3, "at": "q = (1/13, 0, 0)", "equivalent_wavevectors": 6, "frequency_cm-1": 36, "speed_km_per_s": 5.8, "lifetime_ps": 14, "percent_of_heat": 1.4}], "heat_capacity_weighted_anharmonic_linewidth_percent_of_frequency": 2.1, "cubic_forces_at_classical_thermal_displacements_percent_of_harmonic": 15, "four_phonon_percent_of_heat_carrying_phonons_scattering": 9, "tunnelling_percent_of_conductivity": 3}, "structure": {"cell": {"a": 4.336}, "sites": [["Rb", "1a", 0, 0, 0], ["U", "1b", 0.5, 0.5, 0.5], ["O", "3c", 0, 0.5, 0.5]], "relaxed_in": "r²SCAN+U (U = 1 eV on uranium)", "starting_structure": "a measured one from the Crystallography Open Database"}, "ground_state": {"method": "r²SCAN+U", "program": "dft", "energy_above_hull_meV_per_atom": 0, "magnetic_order": "antiferromagnetic"}, "notes_on_the_results": {"notes": ["The conductivity would be 11% higher without four-phonon scattering, and 3% lower in the relaxation-time approximation.", "Our own correction for the longest sound waves, which phono3py's mesh samples poorly, gives 6% of the conductivity.", "The grains' walls are taken to scatter every phonon. The conductivity in grains includes 0.26 W/(m K) of tunnelling, which was calculated again with the walls' scattering added to the modes' widths.", "Tunnelling isn't calculated again for the mean values without four-phonon scattering and with one isotope of each element, but is held at 0.26 W/(m K).", "By the fitted force constants, the lowest optical mode at Γ is 113 cm⁻¹, with 77% of its kinetic energy on Rb and 21% on U; and the lowest mode of the waves that double the cell, at X, is 78 cm⁻¹, moving the atoms mostly across the wavevector, with 90% of its kinetic energy on U and 10% on O. A mode can be low because its atoms are heavy, so these shares needn't show which atom is held most loosely.", "A separate calculation of its harmonic spectrum, by frozen waves, found no imaginary mode at its own wavevectors."]}, "run_times": {"this_property": ["Drawing of randomly displaced supercells: 1 s on 4 vCPUs (AMD EPYC).", "r²SCAN+U single point, 34 runs (spin-polarised): from 46 s (30 atoms, 12 k-points) to 1.9 min (50 atoms, 9 k-points) on 16 vCPUs (AMD EPYC), summing to 36 min.", "r²SCAN+U single point, 16 runs (spin-polarised): from 1.7 min (30 atoms, 2×2×2 k-mesh) to 2.4 min (40 atoms, 4 k-points) on 4 vCPUs (AMD EPYC), summing to 33 min.", "PBEsol+U single point, 5 runs (10 atoms, spin-polarised): from 5 s (3×3×3 k-mesh, light settings) to 16 s (6×6×6 k-mesh) on 4 vCPUs (AMD EPYC), summing to 41 s.", "PBEsol+U search for the lowest filling of the orbitals, 2 runs (10 atoms, 16 k-points, spin-polarised, light settings): 5 s each on 4 vCPUs (AMD EPYC).", "PBEsol+U relaxation (10 atoms, 4×4×4 k-mesh, spin-polarised, 4 steps): 21 s on 4 vCPUs (AMD EPYC).", "PBEsol+U single point with band energies, 2 runs (10 atoms, 6×6×6 k-mesh, spin-polarised): 12 s (bands at 2 k-points) and 17 s (bands at 32 k-points) on 4 vCPUs (AMD EPYC).", "PBEsol+U DFPT permittivity and Born charges with their ground state (10 atoms, 4×4×4 k-mesh, 4×4×4 k-mesh for the field's response in a reduced basis, 8×8×8 k-mesh for the sum of the electric susceptibility, spin-polarised): 1.8 min on 4 vCPUs (AMD EPYC).", "phono3py and FourPhonon, phonon Boltzmann transport with three-phonon scattering and randomly sampled four-phonon processes, after a fit of force constants to given forces (5 atoms, 2,197 three-phonon q-points): 63 s on 16 vCPUs (Intel Xeon).", "Together these used 12 vCPU-hours."]}}